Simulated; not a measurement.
{"formula": "MgCoH3", "space_group": "Pm-3m", "property": "Bader charges", "method": {"name": "r²SCAN, with Bader's analysis of the density", "program": "our DFT code", "known_error": "In our tests on over 100 crystals, our DFT code's and VASP's mean charges of an element differed by 0.01 e in the median, and by about 0.3 e at most, in perchlorates, where our DFT code's match a calculation with all the electrons."}, "notes": ["A Bader charge is not an oxidation state: in a salt it's usually smaller, and in an alloy it also counts how the atoms share the space.", "Our own script averages the atoms' charges, and gives any maximum of the density on a bond between two like atoms of a non-metal or metalloid to those atoms.", "The remaining notes are on the crystal's structure and ground state.", "r²SCAN can choose the wrong magnetic order, or give one to a crystal that really has none.", "r²SCAN puts the magnetic metals Cr, Fe and Co too low in energy beside many of their compounds, so this crystal's energy above the hull may be too high."], "caution": "The crystal's structure or ground state is in some doubt; see the notes after the results.", "structure": {"cell": {"a": 3.302}, "sites": [["Mg", "1a", 0, 0, 0], ["Co", "1b", 0.5, 0.5, 0.5], ["H", "3c", 0, 0.5, 0.5]], "relaxed_in": "r²SCAN", "starting_structure": "a calculated one from the Alexandria database"}, "values": {"mean_charges_e": {"Mg": 1.7, "Co": 0.03, "H": -0.58}, "mean_basin_volumes_Å3": {"Mg": 5.5, "Co": 12.4, "H": 6.0}}, "ground_state": {"method": "r²SCAN", "program": "our DFT code", "energy_above_hull_meV_per_atom": 44, "magnetic_order": "antiferromagnetic"}, "notes_on_the_results": {"notes": ["The remaining notes are on the crystal's structure and ground state.", "Without a U, the gap in r²SCAN of a compound with moments on an open d shell can be several times too narrow."]}, "run_times": {"this_property": ["Our DFT code, r²SCAN single point with Bader charges (10 atoms, 8×8×8 k-mesh, spin-polarised): 14 s on 4 vCPUs (Intel Xeon)."]}}